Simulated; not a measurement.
{"formula": "PdPt2P", "space_group": "Cmcm", "property": "orbital make-up of the electronic states", "method": {"name": "r²SCAN, with Löwdin's projections of the states", "program": "our DFT code", "known_error": "In our tests on 61 crystals, our DFT code and VASP agreed within 0.05 eV on a centre and 1 point on a share nine times in ten, but another choice of orbitals often changes a share by 10 to 60% of itself, and typically moves a centre by 0.1 eV, or by 0.3 for an early metal's d and 0.7 for a metal's p."}, "notes": ["Our DFT code projects the states on free atoms' orbitals, made orthogonal by Löwdin's method, and our own script averages over energy, so counts and shares are approximate.", "A shell's centre is the mean energy of the middle 80% of its filled states, over all its element's atoms, and its marks are the means around their 10% and 90% points. Its count includes its share of the bonds, so a formally empty shell has one too.", "Energies are from the Fermi level, and states are counted down to −12 eV, or −17 for P 3p. A shell may have gaps between its marks, so its centre is a mean and needn't be a level. Weight in a distant band can pull a mark far out, and the centre too.", "Densities of states are of both spins, and are converged to about 5%, except beside narrow peaks and in dips. Those at the Fermi level are averaged over about 0.1 eV, so beside a steep edge they take in its tail.", "The rest of the states lies in shells that aren't named, such as most elements' outer s, or in no orbital, as between the atoms. Most metals' empty p shells aren't projected on, so their neighbours' counts and shares take in part of that weight.", "These states are calculated without spin–orbit coupling, which would split Pt 5d."], "values": {"filled_shells": {"Pd 4d": {"electrons_per_atom": 9.2, "centre_eV": -3.0, "lower_mark_eV": -5.4, "upper_mark_eV": -1.3}, "Pt 5d": {"electrons_per_atom": 8.9, "centre_eV": -3.88, "lower_mark_eV": -6.6, "upper_mark_eV": -1.4}, "P 3p": {"electrons_per_atom": 3.4, "centre_eV": -6.45, "lower_mark_eV": -8.2, "upper_mark_eV": -1.8}}, "states_at_the_fermi_level_per_eV_per_atom": 0.3, "mean_states_per_eV_per_atom_in_ranges_from_the_fermi_level": {"−1.5 to 0 eV": 0.64, "−0.3 to 0 eV": 0.3, "0 to 0.3 eV": 0.31, "0 to 1.5 eV": 0.38}, "shares_at_the_fermi_level_percent": {"Pt 5d": 40, "Pd 4d": 20, "P 3p": 17, "the rest": 23}, "states_at_the_fermi_level_per_eV_per_atom_of_its_element": {"Pd 4d": 0.24, "Pt 5d": 0.24, "P 3p": 0.21}}, "structure": {"cell": {"a": 3.728, "b": 10.004, "c": 6.464}, "sites": [["Pd", "4c", 0, 0.024, 0.25], ["Pt", "8f", 0, 0.3583, 0.0174], ["P", "4c", 0, 0.796, 0.25]], "relaxed_in": "r²SCAN", "starting_structure": "a calculated one from the Alexandria database"}, "ground_state": {"method": "r²SCAN", "program": "our DFT code", "energy_above_hull_meV_per_atom": 34, "magnetic_order": "none"}, "notes_on_the_results": {"notes": ["Within 1.5 eV of the Fermi level the density of states, per eV and atom and averaged over about 0.1 eV, is highest (1.53) at the lower end of that range. Within 1.5 eV of the Fermi level it is lowest (0.30) at −0.30 eV."]}, "run_times": {"this_property": ["Our DFT code, r²SCAN single point with density of states (8 atoms, 600 k-points, 3,610-point k-mesh for the density of states): 27 s on 16 vCPUs (AMD EPYC)."]}}